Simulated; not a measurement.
{"formula": "AgScCr2O8", "space_group": "I-4m2", "property": "a calculation that gave no result", "of": {"calculation": "a search for hops corrected by DFT", "settings": {"ion": "Ag", "by": "interstitial", "directions": 1}}, "method": {"name": "a search for hops corrected by DFT, for the crystal as relaxed in r²SCAN", "program": "UPET 0.3.1, and the DFT code"}, "structure": {"cell": {"a": 6.974, "c": 6.085}, "sites": [["Ag", "2a", 0, 0, 0], ["Sc", "2c", 0, 0.5, 0.25], ["Cr", "2b", 0, 0, 0.5], ["Cr", "2d", 0, 0.5, 0.75], ["O", "8i", 0.1965, 0, 0.6505], ["O", "8i", 0.3209, 0, 0.0729]], "relaxed_in": "r²SCAN", "starting_structure": "a calculated one from the Alexandria database"}, "ground_state": {"method": "r²SCAN", "program": "dft", "energy_above_hull_meV_per_atom": 35, "magnetic_order": "none"}, "notes_on_the_results": {"notes": ["No barrier is given for interstitial Ag, since one candidate hop's saddle wasn't reached or wasn't sought, and the learned potential's rough energy halfway along it, 0.22 eV in this supercell, leaves open that this hop gives a lower path, once 0.23 eV is allowed for that energy's error. The search ran in the learned potential PET-MAD, in a supercell of 48 atoms that repeats every 9.3 Å, with the crystal's lattice held. The interstitial is made by adding Ag⁺, against a uniform background charge. As the potential relaxes it in this supercell, without DFT, the interstitial can rest in several forms. Form A is at (0.24, 0.17, 0.02), with 6 O at 2.18 to 2.51 Å, 2 Cr at 2.86 to 3.01 Å, 2 Sc at 3.02 to 3.28 Å and 1 Ag at 2.71 Å. Form B, which is 0.06 eV higher, is a pair of Ag atoms 2.94 Å apart that share one Ag site. Form C, which is 0.08 eV higher, is at (0.25, 0.75, 0.25), with 5 O at 2.24 to 2.55 Å, 2 more O at 2.68 to 2.82 Å, 3 Cr at 2.73 to 3.14 Å, 1 Sc at 2.85 Å and 2 Ag at 2.80 to 2.96 Å. In r²SCAN, form A is the lowest, and form C is 0.05 eV higher and form B is 0.06 eV higher. Energies are counted from the interstitial's lowest form, and the potential's values, in the same supercell, are in brackets. Those values, all of the potential's other figures below and the lengths of the hops come from structures that the potential relaxed and DFT didn't. The interstitial's hops calculated in r²SCAN are one from form B to form C, in which 2 atoms move together, by 1.93 and 1.47 Å, with its saddle at 0.20 eV (0.19); one from form A to form C, of 1.56 Å, at 0.22 eV (0.20). The potential's own energies, on structures that it relaxed and DFT didn't, give 0.19 eV in this supercell. Taken as they stand, DFT's give a path in the (1 −1 0) plane at 0.20 eV. That figure is at best an upper limit, and doesn't count as a value. As the potential relaxes it, form A has equivalent places 0.7 Å apart, which the search counts as one. No saddle was sought for the step between them, so if the path needs that step, the barrier may be higher. In the supercell the potential has 0.41 eV for the saddle that limits its own easiest path, and on the same structures, with no atom moved, a second potential, PET-OMat, has 0.42 eV.", "The remaining notes are on the crystal's structure and ground state.", "At its size, the gap in r²SCAN is typically 20 to 40% too narrow, by our tests, and can be under half the real one."]}, "run_times": {"this_calculation": ["The learned potential PET-MAD, relaxations and nudged elastic bands for an interstitial's hops, then single points of the smaller cell in PET-OMat (49 atoms, at least 12 paths, minima and saddles relaxed again with 289 atoms): 72 min on 16 vCPUs (AMD EPYC).", "The learned potential PET-MAD, finite-difference Hessian to precondition DFT's steps, 5 runs (49 atoms): 31 to 32 s each on 4 vCPUs (AMD EPYC), summing to 2.6 min.", "r²SCAN single point, 12 runs (49 atoms, 2×2×2 k-mesh, charged cell): 15 to 35 s each on 4 vCPUs, summing to 5.3 min.", "Together these used 20 vCPU-hours."]}}